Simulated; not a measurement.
{"formula": "LaP", "space_group": "Fm-3m", "property": "relaxed structure and ground state", "method": {"name": "optB86b-vdW", "program": "VASP 6.6.1", "in_general": "The crystal is relaxed with density functional theory in VASP, a plane-wave PAW code, using optB86b-vdW, a nonlocal van der Waals functional, with spin. DFT starts from a learned potential's guess (PET-MAD or PET-OMat) where that lies near the starting structure, and from the starting structure too where the guess goes far. A few collinear magnetic orders are tried wherever a moment survives, and the relaxation keeps the starting symmetry unless such an order lowers it. All this is at 0 K, for perfectly ordered crystals, without zero-point energy, spin–orbit coupling or a Hubbard U. VASP gives the energies, forces and stresses, and our own optimiser moves the atoms and the cell, with the stress corrected for the finite cutoff."}, "structure": {"cell": {"a": 6.018}, "sites": [["La", "4a", 0, 0, 0], ["P", "4b", 0.5, 0.5, 0.5]], "relaxed_in": "optB86b-vdW", "starting_structure": "a measured one from the Crystallography Open Database", "before_relaxation": {"space_group": "Fm-3m", "cell": {"a": 6.025}, "sites": [["La", "4a", 0, 0, 0], ["P", "4b", 0.5, 0.5, 0.5]]}}, "values": {"volume_Å3_per_atom": 27.24, "density_g_per_cm3": 5.18, "formation_energy_eV_per_atom": -1.623, "band_gap_eV": 0.0, "magnetic_order": "none"}, "measured": ["Measured at an unlisted temperature: a = 6.025 Å (Meng and Ren, Journal of Solid State Chemistry 95, 346, 1991; COD 1538844). The relaxed volume is 0.3% smaller."], "notes_on_the_results": {"notes": ["Relaxed LaP: space group Fm-3m, 2 atoms in the primitive cell, 27.24 Å³ per atom, 5.18 g/cm³", "Neighbours: La has 6 P at 3.01 Å [LaP₆ octahedron]. P has 6 La at 3.01 Å.", "Formation energy: −1.623 eV per atom, from double hcp La (space group P6_3/mmc) and black P (space group Cmce; measured enthalpies usually start from red P or else from white P, which lies higher).", "Magnetism: no moments. No lower state came from starting with parallel spins.", "Band gap (optB86b-vdW): none, as the valence and conduction bands overlap, by at least 0.16 eV. The density of states at the Fermi level, averaged over about 0.1 eV, is 0.06 per eV per atom."]}, "run_times": {"this_calculation": ["VASP, optB86b-vdW single point, 3 runs (2 atoms, light settings): from 11 s (5×5×5 k-mesh, spin-polarised) to 20 s (9×9×9 k-mesh, spin-polarised) on 16 vCPUs (AMD EPYC), summing to 50 s.", "The learned potential PET-OMat, finite-difference Hessian to precondition DFT's relaxation, 2 runs (2 atoms): 5 s each on 4 vCPUs (AMD EPYC).", "VASP, optB86b-vdW relaxation, 2 runs (2 atoms): 32 s (1,024 k-points, 2 steps) and 51 s (2,000 k-points, 3 steps) on 16 vCPUs (AMD EPYC).", "VASP, optB86b-vdW single point with band energies (2 atoms, 9×9×9 k-mesh, bands at 322 k-points): 41 s on 16 vCPUs (AMD EPYC).", "Together these used 47 vCPU-minutes."]}}